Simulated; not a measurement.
{"formula": "Sr11Ga4Sn3", "space_group": "Fm-3m", "property": "magnetic moments under pressure", "method": {"name": "r²SCAN, from cells of slightly less and more volume with the shape and atoms relaxed, at 0 K", "program": "dft", "known_error": "In our tests of r²SCAN on three strongly magnetic metals, the net moment's fall with pressure was within 12% of the measured one in two of them, but three times too small in YFe₂, and in 29 crystals whose d ln m/d ln V was 1 or more, another meta-GGA found no magnetic order in half, and typically differed by a factor of two in the rest."}, "notes": ["The values leave out spin–orbit coupling.", "The remaining notes are on the crystal's structure and ground state.", "r²SCAN can give a metal moments that are too large, or that the real one lacks, and can choose the wrong order."], "caution": "Some of these results are doubtful; see the notes after them.", "structure": {"cell": {"a": 17.218}, "sites": [["Sr", "4a", 0, 0, 0], ["Sr", "4b", 0.5, 0.5, 0.5], ["Sr", "32f", 0.3691, 0.3691, 0.3691], ["Sr", "48h", 0, 0.1668, 0.1668], ["Ga", "32f", 0.1944, 0.1944, 0.1944], ["Sn", "24e", 0.2836, 0, 0]], "relaxed_in": "r²SCAN", "starting_structure": "a calculated one from the Materials Project"}, "values": {"log_moment_slope_with_log_volume": 0.29, "hydrostatic_bulk_modulus_GPa": 29.9}, "ground_state": {"method": "r²SCAN", "program": "dft", "energy_above_hull_meV_per_atom": 16, "magnetic_order": "antiferromagnetic"}, "notes_on_the_results": {"notes": ["With 2% less and more volume (steps of 0.02 in ln V), and the shape and atoms relaxed, in the same magnetic order, the pressure changes by +0.62 and −0.57 GPa, which is a bulk modulus of 29.9 GPa.", "The integral of the spin density's size, which is 0.09 μB per atom, changes by −0.60% when squeezed and by +0.54% when stretched, so d ln m/d ln V is 0.29.", "Its elastic constants didn't settle whether the structure is mechanically stable, and these results are for it with its symmetry kept."]}, "run_times": {"this_property": ["r²SCAN relaxation in a fixed cell, 5 runs (72 atoms, 32 k-points, spin-polarised): from 2.1 min (1 step) to 4.6 min (3 steps) on 16 vCPUs (AMD EPYC), summing to 17 min."]}}